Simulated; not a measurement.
{"formula": "Na2Hg2IrO6", "space_group": "C2/m", "property": "Mössbauer parameters", "of": {"nucleus": "193Ir"}, "method": {"name": "r²SCAN", "program": "dft", "known_error": "These runs use the DFT code's usual PAW data, as the ground state did."}, "notes": ["The hyperfine field rests on the calculated magnetic order, leaves out its orbital and dipolar parts, which can be as large, and isn't given as a value. It has hardly been tested at this nucleus, and may be several times off.", "Spin–orbit coupling is left out, which can move the gradients at and beside Hg and Ir. In our tests it moved some heavy elements' by next to nothing, and Bi's in Bi₂Se₃ by over half.", "The gradients are those of the magnetic state, whose order, uneven filling of the orbitals or slight distortion can give a site a gradient or an asymmetry that the structure's symmetry forbids.", "The gradient at Ir depends on how its open d shell is filled, which spin–orbit coupling, left out here, can change. In our tests on four salts of Fe with nearly degenerate d orbitals, the splittings were mostly 1.6 to 3 times too large.", "The remaining notes are on the crystal's structure and ground state.", "With spin–orbit coupling a gap in r²SCAN is usually too narrow, so it needn't be nearer the real one than the gap without.", "The magnetic orders were compared without spin–orbit coupling, which is strong on Ir, and can change which is lowest.", "r²SCAN can choose the wrong magnetic order, or give one to a crystal that really has none."], "caution": "The crystal's structure or ground state is in some doubt; see the notes after the results.", "values": {"sites": {"Ir": {"isomer_shift_mm_per_s": 0.69, "quadrupole_splitting_mm_per_s": -7.38, "Vzz_1e21_V_per_m2": -47.8, "asymmetry": 0.1, "Vzz_axis": "towards a neighbouring O", "contact_hyperfine_field_T": null}}}, "structure": {"cell": {"a": 5.775, "b": 9.942, "c": 5.861, "beta": 92.13}, "sites": [["Na", "4g", 0, 0.3393, 0], ["Hg", "4h", 0, 0.1539, 0.5], ["Ir", "2a", 0, 0, 0], ["O", "4i", 0.2578, 0, 0.8179], ["O", "8j", 0.1435, 0.1439, 0.1918]], "relaxed_in": "r²SCAN", "starting_structure": "a calculated one from the Alexandria database"}, "ground_state": {"method": "r²SCAN", "program": "dft", "energy_above_hull_meV_per_atom": 26, "magnetic_order": "antiferromagnetic"}, "notes_on_the_results": {"notes": ["The parameters are for atoms at rest. Velocities are for the γ ray of 73 keV. The splitting has the sign of eQVzz, for the ground level's tabulated quadrupole moment Q of +751 mb (Stone, IAEA, INDC(NDS)-0833, 2021).", "At Ir the calculation gives a contact hyperfine field of size 78.6 T.", "By Löwdin's projections in the DFT code, Ir's d orbitals hold 6.59 electrons, and dxy + dx²−y² − (dxz + dyz)/2 − dz² is −0.06, with z along the axis of Vzz. These counts move charge from anions to cations, so they compare only between sites with like neighbours, and to about 0.03 electron. A positive imbalance makes Vzz more positive, but uneven p orbitals, which aren't counted, often outweigh it.", "The isomer shift is against Ir metal, from the density at the nucleus by a straight line that is fitted to the measured shifts of 7 sites. So few sites make the known error itself unsure, and five of them are complex ions, which we calculated in salts of our own choice.", "The remaining notes are on the crystal's structure and ground state.", "Without a U, the gap in r²SCAN of a compound with moments on an open d shell can be several times too narrow."]}, "run_times": {"this_property": ["r²SCAN single point with electric field gradients (22 atoms, 120 k-points, spin-polarised): 46 s on 16 vCPUs (Intel Xeon).", "r²SCAN single point (22 atoms, 120 k-points, spin-polarised): 63 s on 16 vCPUs (AMD EPYC).", "Together these used 29 vCPU-minutes."]}}